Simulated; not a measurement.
{"material": "ZrO2 with Tm on 6.25% of the cation sites and compensating vacancies on 1.56% of the O sites, stress-free", "series": ["ZrO2 with 2 X on cation sites and 1 anion vacancy, in a cell of 32 formula units, stress-free: the element X changes", "Fluorite oxides with 2 Tm on cation sites and 1 anion vacancy, in a cell of 32 formula units, stress-free: the host changes", "ZrO2 with 2n Tm on cation sites and n anion vacancies, in a cell of 32 formula units, stress-free: the number n changes"], "method": "Plane-wave PAW DFT in our DFT code, with static nuclei, in a neutral periodic cell of 32 formula units, Zr30Tm2O63. Structures were searched with the learned potential PET-MAD, which also proposed the steps, and relaxed on r²SCAN+rVV10's forces at the k-point (¼, ¼, ¼). Values in r²SCAN, PBEsol and LDA are each relaxed again in that functional, on its own lattice, and HSE06's are single points on the r²SCAN+rVV10 structures. Energies, gaps and charges are taken on four k-points that include Γ, after a search for lower electronic states, which also tries spin in the main method, and in the others if the gap is narrow. A gap is between the last filled and the first empty level there, a defect's included. The smooth cutoff is centred at 570 eV, or 510 eV in HSE06. The cell's edges are free and its angles held, but for the monoclinic phase's own. The polar phase's long axis is a, its polar and spacer layers alternate along b, and its polar axis is c. Space groups are those of the pure oxides. Each phase was tested for a plateau by relaxing its atoms further, towards 0.001 eV/Å, and then its cell if they moved, and any fall of over 0.5 meV per formula unit was kept. The cations are in one fixed quasi-random arrangement. The 4f shell of Tm is held in the core. Coordinations are Hoppe's effective ones, with their weighted bond lengths. PET-MAD tried each compensating vacancy or guest anion on each site in turn, separately in each stress-free phase. The search for the tetragonal phase leans against forms in which Hf and Zr lose their eighth bond, and of two searches for a sevenfold phase, one that keeps it whole is preferred to one that half collapses. Two cells' levels are lined up by the mean electrostatic potential at their O atoms. There is no vibrational, surface or interface energy.", "known_errors": ["The checks against measurements give mean differences, for r²SCAN+rVV10 unless another method is named. Our marks were set beforehand. A value's is in brackets, and changes between compositions or stresses have to be within 50% of their size, with 80% going the right way.", "The polar phase's lattice constants, against measured ones of HfO2 with Ce, Y or Zr and of ZrO2: 0.6% off on 16 values (mark 1%). This met our marks.", "The HSE06 gap, against a film of Hf0.5Zr0.5O2: 6% too high on 1 value (mark 10%). This met our marks.", "The tetragonal phase's energy over the monoclinic's at 0 K, against the heats of that change in hot HfO2 and ZrO2: 28% too high on 2 values (mark 30%); the change is 98% off. This missed our marks.", "Whether the dopants with which one lab found a high remanent polarisation (Y, La, Sr, Ba, Nd, Sm and Er) favour polar over monoclinic HfO2, at 6.25%, more than those with a low one (Al, Ga, In, Mg, Co and Ni): 42 of 42 pairs go the right way. This met our marks. The order within either group wasn't tested.", "Which way HfO2's phases move with more Y, Sr, Ba, Mg or Ce, against experiment: 5 of 6 go the right way. This met our marks. The wrong one is Mg's.", "Other dopants weren't checked, nor the effects of vacancies or strain.", "VASP's r²SCAN+rVV10 differs by 6% on 23 energies (of 36 meV per formula unit on average).", "In undoped crystals, on 33 energies (of 47 meV per formula unit on average), the differences from the RPA are 6% for r²SCAN+rVV10, 33% for r²SCAN, 13% for PBEsol, 35% for LDA and 50% for HSE06.", "A doped cell's stress-free phases are searched twice, the second time harder. So a lower form may remain.", "Another quasi-random arrangement of the dopants changed 84 energies between phases by 24% on average, and 28 meV per formula unit at most."], "energy_over_the_polar_phase_meV_per_formula_unit": {"monoclinic (P2₁/c)": {"r²SCAN+rVV10": -27.4, "r²SCAN": -42.9, "PBEsol": -44.9, "LDA": -32.0, "HSE06": -54.4, "methods_agree_on_the_sign": "yes"}, "antipolar orthorhombic (Pbca)": {"r²SCAN+rVV10": -9.4, "r²SCAN": -5.9, "PBEsol": -7.1, "LDA": -8.9, "HSE06": -3.2, "methods_agree_on_the_sign": "yes"}, "tetragonal (P4₂/nmc)": {"r²SCAN+rVV10": -1.7, "r²SCAN": 5.1, "PBEsol": -1.0, "LDA": -21.1, "HSE06": 5.4, "methods_agree_on_the_sign": "no"}}, "lowest_of_these": {"r²SCAN+rVV10": "monoclinic", "r²SCAN": "monoclinic", "PBEsol": "monoclinic", "LDA": "monoclinic", "HSE06": "monoclinic"}, "r²SCAN+rVV10_over_the_polar_phase_in_two_other_quasi_random_arrangements_searched_once_meV_per_formula_unit": [{"monoclinic": -30.9, "antipolar": -12.0, "tetragonal": -5.2}, {"monoclinic": -27.6, "antipolar": -10.2, "tetragonal": -3.5}], "changes": {"from": "ZrO2, stress-free", "the monoclinic (P2₁/c) phase's energy over the polar phase's, in meV per formula unit": {"r²SCAN+rVV10": 6.8, "r²SCAN": 7.5, "PBEsol": 7.8, "LDA": 7.5, "HSE06": 8.3, "methods_agree_on_the_sign": "yes"}, "the antipolar orthorhombic (Pbca) phase's energy over the polar phase's, in meV per formula unit": {"r²SCAN+rVV10": 4.4, "r²SCAN": 4.1, "PBEsol": 4.1, "LDA": 4.3, "HSE06": 4.2, "methods_agree_on_the_sign": "yes"}, "the tetragonal (P4₂/nmc) phase's energy over the polar phase's, in meV per formula unit": {"r²SCAN+rVV10": -28.5, "r²SCAN": -25.3, "PBEsol": -27.0, "LDA": -31.2, "HSE06": -26.3, "methods_agree_on_the_sign": "yes"}, "the polar phase's gap, in eV": {"r²SCAN+rVV10": -0.67, "r²SCAN": -0.6, "PBEsol": -0.53, "LDA": -0.59, "HSE06": -0.68, "methods_agree_on_the_sign": "yes"}, "the polar phase's last filled and first empty levels, in eV": {"HSE06": [0.01, -0.67]}}, "phases": {"polar orthorhombic (Pca2₁)": {"search": "PET-MAD relaxed 91 starts, of which 91 kept this phase, and r²SCAN+rVV10 refined 17.", "r²SCAN+rVV10": {"a_b_c_A": [5.278, 5.074, 5.108], "volume_per_cation_site_A3": 34.2, "by_element": {"Tm": {"coordination": 6.4, "bond_A": 2.241, "bader_charge_e": 2.2}, "Zr": {"coordination": 6.6, "bond_A": 2.144, "bader_charge_e": 2.69}, "O": {"coordination": 3.4, "bond_A": 2.147, "bader_charge_e": -1.35}}, "mean_anion_shifts_from_fluorite_A": {"tetragonal_along_a": 0.345, "polar_along_c": 0.27, "antipolar_along_c": 0.263}, "rms_shift_from_the_pure_phase_A": 0.09}, "r²SCAN": {"a_b_c_A": [5.293, 5.085, 5.122]}, "PBEsol": {"a_b_c_A": [5.263, 5.063, 5.096]}, "LDA": {"a_b_c_A": [5.218, 5.029, 5.056]}, "gap_eV": {"r²SCAN+rVV10": 3.73, "r²SCAN": 3.8, "PBEsol": 3.34, "LDA": 3.31, "HSE06": 4.84}, "lowest_sites_found": [{"what": "anion vacancy", "bonded_sites": ["Tm", "Zr", "Zr"], "nearest_dopant_A": 2.0}]}, "monoclinic (P2₁/c)": {"search": "PET-MAD relaxed 91 starts, of which 90 kept this phase, and r²SCAN+rVV10 refined 13.", "r²SCAN+rVV10": {"a_b_c_A": [5.305, 5.147, 5.24], "angles_deg": [90.0, 90.0, 99.1], "volume_per_cation_site_A3": 35.31, "by_element": {"Tm": {"coordination": 6.3, "bond_A": 2.224, "bader_charge_e": 2.19}, "Zr": {"coordination": 6.6, "bond_A": 2.141, "bader_charge_e": 2.68}, "O": {"coordination": 3.4, "bond_A": 2.145, "bader_charge_e": -1.34}}}, "r²SCAN": {"a_b_c_A": [5.34, 5.171, 5.237], "angles_deg": [90.0, 90.0, 99.4]}, "PBEsol": {"a_b_c_A": [5.307, 5.146, 5.221], "angles_deg": [90.0, 90.0, 99.6]}, "LDA": {"a_b_c_A": [5.254, 5.103, 5.189], "angles_deg": [90.0, 90.0, 99.5]}, "gap_eV": {"r²SCAN+rVV10": 3.91, "r²SCAN": 3.96, "PBEsol": 3.48, "LDA": 3.44, "HSE06": 5.01}, "last_filled_and_first_empty_levels'_shifts_from_the_polar_phase_eV": {"HSE06": [-0.01, 0.16]}, "lowest_sites_found": [{"what": "anion vacancy", "bonded_sites": ["Tm", "Zr", "Zr"], "nearest_dopant_A": 2.1}]}, "antipolar orthorhombic (Pbca)": {"search": "PET-MAD relaxed 91 starts, of which 91 kept this phase, and r²SCAN+rVV10 refined 12.", "r²SCAN+rVV10": {"a_b_c_A": [5.269, 5.046, 5.109], "volume_per_cation_site_A3": 33.96, "by_element": {"Tm": {"coordination": 6.4, "bond_A": 2.239, "bader_charge_e": 2.2}, "Zr": {"coordination": 6.7, "bond_A": 2.147, "bader_charge_e": 2.69}, "O": {"coordination": 3.4, "bond_A": 2.149, "bader_charge_e": -1.35}}}, "r²SCAN": {"a_b_c_A": [5.278, 5.059, 5.124]}, "PBEsol": {"a_b_c_A": [5.256, 5.036, 5.097]}, "LDA": {"a_b_c_A": [5.218, 5.0, 5.056]}, "gap_eV": {"r²SCAN+rVV10": 3.81, "r²SCAN": 3.89, "PBEsol": 3.41, "LDA": 3.38, "HSE06": 4.92}, "last_filled_and_first_empty_levels'_shifts_from_the_polar_phase_eV": {"HSE06": [-0.1, -0.03]}, "lowest_sites_found": [{"what": "anion vacancy", "bonded_sites": ["Tm", "Zr", "Zr"], "nearest_dopant_A": 2.0}]}, "tetragonal (P4₂/nmc)": {"search": "PET-MAD relaxed 91 starts, of which 91 kept this phase, and r²SCAN+rVV10 refined 10.", "r²SCAN+rVV10": {"a_b_c_A": [5.179, 5.094, 5.099], "volume_per_cation_site_A3": 33.63, "by_element": {"Tm": {"coordination": 7.7, "bond_A": 2.3, "bader_charge_e": 2.23}, "Zr": {"coordination": 6.8, "bond_A": 2.159, "bader_charge_e": 2.69}, "O": {"coordination": 3.5, "bond_A": 2.166, "bader_charge_e": -1.35}}, "rms_shift_from_the_pure_phase_A": 0.12, "share_of_Hf_and_Zr_with_eight_bonds_of_those_that_vacancies_allow": 0.99}, "r²SCAN": {"a_b_c_A": [5.204, 5.106, 5.11]}, "PBEsol": {"a_b_c_A": [5.157, 5.081, 5.087]}, "LDA": {"a_b_c_A": [5.094, 5.042, 5.049]}, "gap_eV": {"r²SCAN+rVV10": 4.51, "r²SCAN": 4.54, "PBEsol": 3.93, "LDA": 3.87, "HSE06": 5.63}, "last_filled_and_first_empty_levels'_shifts_from_the_polar_phase_eV": {"HSE06": [-0.12, 0.67]}, "lowest_sites_found": [{"what": "anion vacancy", "bonded_sites": ["Zr", "Zr", "Zr", "Zr"], "nearest_dopant_A": 4.0}]}, "non-polar orthorhombic (Pbcn)": {"search": "PET-MAD relaxed 163 starts, of which 101 kept this phase, and r²SCAN+rVV10 refined 16.", "not_found": "In r²SCAN+rVV10 it relaxed to a structure nearer to the tetragonal phase. It ended 0.11 Å rms from the pure tetragonal phase, with 0 atoms over 0.7 Å from its sites, and 7% of the way to the polar phase. That end lies at +4.9 meV per formula unit from the polar phase."}}, "r²SCAN+rVV10_structure_of_the_polar_phase": {"cell_A": [[10.555, 0.0, 0.0], [0.0, 10.147, 0.0], [0.0, 0.0, 10.217]], "fractional_positions": {"Tm": "0.0128 0.0054 0.0024; 0.2324 0.5171 0.2589", "Zr": "0.0151 0.0090 0.4980; 0.9838 0.2437 0.2492; 0.9825 0.2416 0.7501; 0.0161 0.5084 0.0004; 0.0143 0.5087 0.5027; 0.9845 0.7424 0.2491; 0.9836 0.7405 0.7507; 0.2350 0.0119 0.2524; 0.2324 0.0053 0.7459; 0.2586 0.2321 0.9827; 0.2639 0.2411 0.5014; 0.2343 0.5083 0.7493; 0.2645 0.7420 0.9985; 0.2651 0.7449 0.5027; 0.5152 0.0078 0.0031; 0.5161 0.0055 0.5033; 0.5023 0.2369 0.2593; 0.4864 0.2416 0.7514; 0.5134 0.5096 0.9965; 0.5125 0.5117 0.4963; 0.4844 0.7435 0.2486; 0.4850 0.7413 0.7504; 0.7402 0.0066 0.2500; 0.7348 0.0078 0.7521; 0.7652 0.2426 0.0001; 0.7671 0.2419 0.5016; 0.7330 0.5111 0.2489; 0.7330 0.5083 0.7478; 0.7668 0.7389 0.9961; 0.7658 0.7424 0.5002", "O": "0.1422 0.1495 0.1265; 0.1162 0.1475 0.3748; 0.1328 0.1432 0.6228; 0.1199 0.1464 0.8678; 0.0737 0.4029 0.1743; 0.1766 0.4076 0.4417; 0.0644 0.4108 0.6850; 0.1864 0.4099 0.9338; 0.1281 0.6536 0.1231; 0.1138 0.6478 0.3791; 0.1351 0.6434 0.6263; 0.1154 0.6395 0.8740; 0.0695 0.9129 0.1960; 0.1874 0.9156 0.4348; 0.0662 0.9076 0.6769; 0.1868 0.9042 0.9210; 0.3853 0.1396 0.1265; 0.3705 0.1098 0.3758; 0.3859 0.1085 0.6252; 0.3664 0.1000 0.8738; 0.4163 0.3550 0.4035; 0.3168 0.3392 0.6794; 0.4271 0.3419 0.9292; 0.3849 0.6076 0.1245; 0.3700 0.6187 0.3808; 0.3838 0.6052 0.6268; 0.3654 0.6075 0.8744; 0.3215 0.8508 0.1728; 0.4333 0.8459 0.4272; 0.3201 0.8409 0.6781; 0.4370 0.8396 0.9302; 0.6392 0.1421 0.1287; 0.6202 0.1404 0.3809; 0.6360 0.1437 0.6290; 0.6120 0.1429 0.8795; 0.5553 0.4073 0.1732; 0.6726 0.4020 0.4209; 0.5650 0.4064 0.6720; 0.6786 0.4068 0.9243; 0.6330 0.6433 0.1246; 0.6153 0.6439 0.3743; 0.6326 0.6424 0.6231; 0.6166 0.6434 0.8732; 0.5664 0.9142 0.1828; 0.6842 0.9081 0.4293; 0.5670 0.9085 0.6799; 0.6817 0.9105 0.9322; 0.8817 0.1132 0.1307; 0.8666 0.1067 0.3780; 0.8847 0.1061 0.6255; 0.8603 0.1114 0.8731; 0.8147 0.3461 0.1781; 0.9286 0.3437 0.4276; 0.8169 0.3427 0.6763; 0.9338 0.3394 0.9308; 0.8826 0.6052 0.1246; 0.8633 0.6060 0.3745; 0.8828 0.6070 0.6254; 0.8644 0.5989 0.8739; 0.8192 0.8421 0.1746; 0.9325 0.8406 0.4304; 0.8151 0.8404 0.6793; 0.9285 0.8303 0.9240"}}, "run_times": ["one phase's search with PET-MAD, and its r²SCAN+rVV10 relaxations in our DFT code, 20 runs (95 atoms): 414 to 3,204 s each on 8 vCPUs (AMD EPYC, AMD EPYC 9755, Intel Xeon).", "tighter r²SCAN+rVV10 relaxations of the phases in our DFT code, 12 runs (95 atoms): 51 to 83 s each on 8 vCPUs (AMD EPYC 9755).", "r²SCAN+rVV10 single points in our DFT code, with a search for lower electronic states and Bader charges (95 atoms): 1,486 s on 8 vCPUs (AMD EPYC 9755).", "the phases, bands and saddle relaxed again in r²SCAN, in our DFT code, with steps from PET-MAD (95 atoms): 1,729 s on 8 vCPUs (AMD EPYC 9755).", "tighter r²SCAN relaxations of the phases in our DFT code (95 atoms): 234 s on 8 vCPUs (AMD EPYC 9755).", "r²SCAN single points in our DFT code, with a search for lower electronic states (95 atoms): 764 s on 8 vCPUs (AMD EPYC 9755).", "the phases, bands and saddle relaxed again in PBEsol, in our DFT code, with steps from PET-MAD (95 atoms): 1,109 s on 8 vCPUs (AMD EPYC 9755).", "tighter PBEsol relaxations of the phases in our DFT code (95 atoms): 180 s on 8 vCPUs (AMD EPYC 9755).", "PBEsol single points in our DFT code, with a search for lower electronic states (95 atoms): 538 s on 8 vCPUs (AMD EPYC 9755).", "the phases, bands and saddle relaxed again in LDA, in our DFT code, with steps from PET-MAD (95 atoms): 1,989 s on 8 vCPUs (AMD EPYC 9755).", "tighter LDA relaxations of the phases in our DFT code (95 atoms): 145 s on 8 vCPUs (AMD EPYC 9755).", "LDA single points in our DFT code, with a search for lower electronic states (95 atoms): 530 s on 8 vCPUs (AMD EPYC 9755).", "HSE06 single points in our DFT code, with a search for lower electronic states (95 atoms): 60 s on one H100.", "r²SCAN+rVV10 single points in our DFT code, with a search for lower electronic states, 2 runs (95 atoms): 174 to 263 s each on 8 vCPUs (AMD EPYC 9755)."]}